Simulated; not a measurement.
{"formula": "ZnCoPdO4", "space_group": "Imma", "property": "electronic permittivity and Born charges", "method": {"name": "HSE06 perturbation theory, with the ions held, on the structure from r²SCAN+U (U = 2.3 eV on Co), in its magnetic order and averaged over that order's domains", "program": "dft", "known_error": "In our tests of HSE06 on 15 magnetic insulators, beside four in which it gave no value or didn't finish, the electronic permittivity was typically 6% from the measured one, and no crystal's mean error was much over 10%, except in two compounds of Eu, whose values were 20 and 51% too high."}, "notes": ["The indices and the reflectance, at normal incidence, hold well below the gap and above the vibrations, and the polarisability is by Clausius and Mossotti's relation. A single permittivity is a mean over directions, and the single index and the reflectance follow from the mean electronic permittivity. The principal indices are listed lowest first, and the birefringence is their spread.", "Tensors have x along a and y in the plane of a and b, and a Born tensor is that of the atom at its site's listed position, with a row for each direction of the field. An element's sites are numbered in the structure's order.", "The structure's stability wasn't tested in HSE06.", "The remaining notes are on the crystal's structure and ground state.", "In our tests on oxides, the gap in r²SCAN with a U missed measured ones by 0.5 eV on average, and was about as often too wide as too narrow.", "r²SCAN+U can choose the wrong magnetic order, or give one to a crystal that really has none."], "caution": "Some of these results are doubtful; see the notes after them.", "structure": {"cell": {"a": 5.86, "b": 6.039, "c": 8.673}, "sites": [["Zn", "4e", 0, 0.25, 0.6458], ["Co", "4c", 0.25, 0.25, 0.25], ["Pd", "4a", 0, 0, 0], ["O", "8h", 0, 0.0177, 0.2311], ["O", "8i", 0.2296, 0.25, 0.0001]], "relaxed_in": "r²SCAN+U (U = 2.3 eV on Co)", "starting_structure": "a calculated one from the Alexandria database"}, "values": {"electronic_permittivity": 6.06, "refractive_index": 2.46, "principal_refractive_indices": [2.221, 2.498, 2.646], "birefringence": 0.425, "reflectance_below_the_gap": 0.178, "electronic_polarisability_Å3_per_formula_unit": 11.5, "electronic_permittivity_tensor": [[4.93, 0, 0], [0, 7.0, 0], [0, 0, 6.24]], "born_charges_e": [{"site": "Zn", "mean": 2.42, "tensor": [[2.81, 0, 0], [0, 1.88, 0], [0, 0, 2.58]]}, {"site": "Co", "mean": 2.13, "tensor": [[2.3, 0, 0.72], [0, 2.11, 0], [1.01, 0, 1.97]]}, {"site": "Pd", "mean": 3.13, "tensor": [[1.55, 0, 0], [0, 4.84, 0.11], [0, 0.09, 3.01]]}, {"site": "O1", "mean": -1.87, "tensor": [[-1.38, 0, 0], [0, -1.59, -0.03], [0, 0.14, -2.63]]}, {"site": "O2", "mean": -1.98, "tensor": [[-1.95, 0, 0.22], [0, -2.83, 0], [0.32, 0, -1.15]]}]}, "ground_state": {"method": "r²SCAN+U", "program": "dft", "energy_above_hull_meV_per_atom": 53, "magnetic_order": "antiferromagnetic"}, "notes_on_the_results": {"notes": ["Where the gap without exact exchange is narrow or closed, as it is here, HSE06's electronic permittivity can be far off."]}, "run_times": {"this_property": ["HSE06 single point (28 atoms, 30 k-points, spin-polarised): 26 min on 16 vCPUs (AMD EPYC).", "HSE06 DFPT permittivity and Born charges with their ground state (28 atoms, 30 k-points, further k-points of its own for the field's response, spin-polarised): 33 min on 32 vCPUs (Intel Xeon).", "Together these used 25 vCPU-hours."]}}